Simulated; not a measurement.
{"formula": "LaB2C2", "space_group": "P4/mbm", "property": "Bader charges", "method": {"name": "r²SCAN, with Bader's analysis of the density", "program": "our DFT code", "known_error": "In our tests on over 100 crystals, our DFT code's and VASP's mean charges of an element differed by 0.01 e in the median, and by about 0.3 e at most, in perchlorates, where our DFT code's match a calculation with all the electrons."}, "notes": ["A Bader charge is not an oxidation state: in a salt it's usually smaller, and in an alloy it also counts how the atoms share the space.", "Our own script averages the atoms' charges, and gives any maximum of the density on a bond between two like atoms of a non-metal or metalloid to those atoms.", "Electrons between the atoms, as in an electride, count as an atom's unless the density has a maximum there."], "values": {"mean_charges_e": {"La": 1.68, "B": 1.71, "C": -2.55}, "mean_basin_volumes_Å3": {"La": 20.0, "B": 3.8, "C": 15.3}}, "structure": {"cell": {"a": 5.389, "c": 4.004}, "sites": [["La", "2a", 0, 0, 0], ["B", "4h", 0.1378, 0.6378, 0.5], ["C", "4h", 0.339, 0.839, 0.5]], "relaxed_in": "r²SCAN", "starting_structure": "a measured one from the Crystallography Open Database"}, "ground_state": {"method": "r²SCAN", "program": "our DFT code", "energy_above_hull_meV_per_atom": 0, "magnetic_order": "none"}, "run_times": {"this_property": ["Our DFT code, r²SCAN single point with Bader charges (10 atoms, 768 k-points): 17 s on 4 vCPUs (AMD EPYC)."]}}